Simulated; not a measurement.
{"formula": "Cu2MnTi3(PO4)6", "space_group": "P1", "property": "orbital make-up of the electronic states", "method": {"name": "r²SCAN+U (U = 3 eV on Cu, 1.7 eV on Mn and 1.4 eV on Ti), with Löwdin's projections of the states", "program": "our DFT code", "known_error": "In our tests on eleven compounds of Cr to Ni, VASP's U, which acts on other orbitals than our DFT code's, gave the d states 1 to 9 points more of the valence edge, in one made the lowest empty state another band's, and moved the d states' centre up by up to 0.4 eV and the anion's p down by up to 0.6 in the five where those were compared, while another choice of orbitals often changes a share by 10 to 60% of itself."}, "notes": ["Our DFT code projects the states on free atoms' orbitals, made orthogonal by Löwdin's method, and our own script averages over energy, so counts and shares are approximate.", "A shell's centre is the mean energy of the middle 80% of its filled states, over all its element's atoms, and its marks are the means around their 10% and 90% points. Its count includes its share of the bonds, so a formally empty shell has one too.", "What a shell has below the lowest energy that is counted, as in the 2s bands of N, O and F, is left out, so its count can be short.", "Energies are from the Fermi level, and states are counted down to −12 eV. A shell may have gaps between its marks, so its centre is a mean and needn't be a level. Weight in a distant band can pull a mark far out, and the centre too.", "The U lowers the filled states of the shell that it acts on and raises the empty ones, so these figures depend on its size.", "Densities of states are of both spins, and are converged to about 5%, except beside narrow peaks and in dips. Those at the Fermi level are averaged over about 0.1 eV, so beside a steep edge they take in its tail.", "The rest of the states lies in shells that aren't named, such as most elements' outer s, or in no orbital, as between the atoms. Most metals' empty p shells aren't projected on, so their neighbours' counts and shares take in part of that weight.", "The remaining notes are on the crystal's structure and ground state.", "r²SCAN+U can choose the wrong magnetic order, or give one to a crystal that really has none.", "With a U, an order of the d orbitals can distort a crystal far more than it really does."], "caution": "The crystal's structure or ground state is in some doubt; see the notes after the results.", "structure": {"cell": {"a": 8.531, "b": 8.549, "c": 14.603, "alpha": 74.3, "beta": 88.66, "gamma": 60.36}, "sites": [["Cu", "1a", 0, 0, 0], ["Cu", "1a", 0.1722, 0.6128, 0.7563], ["Cu", "1a", 0.4954, 0.9637, 0.5019], ["Cu", "1a", 0.7551, 0.491, 0.25], ["Mn", "1a", 0.4239, 0.1442, 0.2874], ["Mn", "1a", 0.9251, 0.1497, 0.7847], ["Ti", "1a", 0.0724, 0.8495, 0.2148], ["Ti", "1a", 0.1882, 0.6295, 0.5373], ["Ti", "1a", 0.3228, 0.3525, 0.9655], ["Ti", "1a", 0.5761, 0.8537, 0.7182], ["Ti", "1a", 0.6774, 0.6403, 0.0397], ["Ti", "1a", 0.8301, 0.3503, 0.4633], ["P", "1a", 0.0774, 0.5333, 0.1334], ["P", "1a", 0.1299, 0.0316, 0.3771], ["P", "1a", 0.175, 0.2376, 0.6212], ["P", "1a", 0.3328, 0.7527, 0.8846], ["P", "1a", 0.3677, 0.9636, 0.1249], ["P", "1a", 0.4223, 0.461, 0.3646], ["P", "1a", 0.5847, 0.5392, 0.6257], ["P", "1a", 0.637, 0.0326, 0.8824], ["P", "1a", 0.6671, 0.2433, 0.1265], ["P", "1a", 0.8369, 0.7409, 0.3821], ["P", "1a", 0.8726, 0.9638, 0.6255], ["P", "1a", 0.9168, 0.4601, 0.8731], ["O", "1a", 0.0335, 0.7685, 0.6258], ["O", "1a", 0.0426, 0.2924, 0.5326], ["O", "1a", 0.0576, 0.7277, 0.1224], ["O", "1a", 0.1001, 0.1967, 0.7135], ["O", "1a", 0.104, 0.9897, 0.2847], ["O", "1a", 0.1065, 0.4377, 0.8701], ["O", "1a", 0.1459, 0.8771, 0.4637], ["O", "1a", 0.151, 0.4834, 0.0424], ["O", "1a", 0.158, 0.9184, 0.8975], ["O", "1a", 0.1907, 0.386, 0.2238], ["O", "1a", 0.1962, 0.9464, 0.1162], ["O", "1a", 0.2121, 0.3972, 0.6165], ["O", "1a", 0.292, 0.6217, 0.2769], ["O", "1a", 0.3012, 0.0465, 0.3865], ["O", "1a", 0.3033, 0.5918, 0.8776], ["O", "1a", 0.3423, 0.1199, 0.0349], ["O", "1a", 0.3537, 0.5127, 0.4555], ["O", "1a", 0.3564, 0.062, 0.6148], ["O", "1a", 0.3863, 0.5871, 0.6196], ["O", "1a", 0.3979, 0.0029, 0.2157], ["O", "1a", 0.408, 0.8083, 0.7922], ["O", "1a", 0.4358, 0.2718, 0.3743], ["O", "1a", 0.4731, 0.2215, 0.8815], ["O", "1a", 0.4742, 0.6781, 0.971], ["O", "1a", 0.5292, 0.3101, 0.0391], ["O", "1a", 0.5328, 0.7711, 0.1284], ["O", "1a", 0.5845, 0.7224, 0.6227], ["O", "1a", 0.5998, 0.9942, 0.7908], ["O", "1a", 0.6056, 0.177, 0.2191], ["O", "1a", 0.6126, 0.4408, 0.3576], ["O", "1a", 0.6551, 0.8955, 0.3978], ["O", "1a", 0.663, 0.8695, 0.9691], ["O", "1a", 0.6643, 0.4949, 0.5336], ["O", "1a", 0.6914, 0.3815, 0.7145], ["O", "1a", 0.6921, 0.408, 0.1326], ["O", "1a", 0.7001, 0.9506, 0.6249], ["O", "1a", 0.7897, 0.6261, 0.7866], ["O", "1a", 0.8117, 0.0415, 0.8875], ["O", "1a", 0.8208, 0.5757, 0.3684], ["O", "1a", 0.8414, 0.1224, 0.5356], ["O", "1a", 0.8443, 0.4993, 0.9661], ["O", "1a", 0.8525, 0.081, 0.1128], ["O", "1a", 0.8821, 0.5618, 0.1376], ["O", "1a", 0.906, 0.811, 0.2901], ["O", "1a", 0.9223, 0.9926, 0.7168], ["O", "1a", 0.9256, 0.2762, 0.8747], ["O", "1a", 0.9607, 0.2237, 0.3697], ["O", "1a", 0.9787, 0.6686, 0.4676]], "relaxed_in": "r²SCAN+U (U = 3 eV on Cu, 1.7 eV on Mn and 1.4 eV on Ti)", "starting_structure": "a calculated one from the Materials Project"}, "values": {"filled_shells": {"Cu 3d": {"electrons_per_atom": 9.5, "centre_eV": -2.99, "lower_mark_eV": -5.3, "upper_mark_eV": -0.6}, "Mn 3d": {"electrons_per_atom": 4.8, "centre_eV": -4.59, "lower_mark_eV": -7.6, "upper_mark_eV": -1.7}, "Ti 3d": {"electrons_per_atom": 1.9, "centre_eV": -5.8, "lower_mark_eV": -9.0, "upper_mark_eV": -3.0}, "P 3p": {"electrons_per_atom": 1.0, "centre_eV": -7.01, "lower_mark_eV": -8.2, "upper_mark_eV": -4.0}, "O 2p": {"electrons_per_atom": 5.0, "centre_eV": -4.77, "lower_mark_eV": -8.4, "upper_mark_eV": -2.3}}, "states_at_the_fermi_level_per_eV_per_atom": 0.22, "mean_states_per_eV_per_atom_in_ranges_from_the_fermi_level": {"−1.5 to 0 eV": 0.12, "−0.3 to 0 eV": 0.14, "0 to 0.3 eV": 0.093, "0 to 1.5 eV": 0.068}, "shares_at_the_fermi_level_percent": {"Cu 3d": 76, "O 2p": 16, "Ti 3d": 1, "Mn 3d": 1, "P 3p": 1, "the rest": 5}, "states_at_the_fermi_level_per_eV_per_atom_of_its_element": {"Cu 3d": 2.98, "Mn 3d": 0.064, "Ti 3d": 0.03, "P 3p": 0.01, "O 2p": 0.053}}, "ground_state": {"method": "r²SCAN+U", "program": "our DFT code", "energy_above_hull_meV_per_atom": 40, "magnetic_order": "ferrimagnetic", "kind_of_order_is_decided_in_this_method": false}, "notes_on_the_results": {"notes": ["Within 1.5 eV of the Fermi level the density of states, per eV and atom and averaged over about 0.1 eV, is highest (0.54) at the upper end of that range. Unaveraged, it is under 0.002, as in a gap or a very light band, from about +0.77 to +1.37 eV.", "The remaining notes are on the crystal's structure and ground state.", "The magnetic order is undecided, since the lowest states are too close to rank with confidence.", "The electrons with a U may settle in several states, and this is the lowest that a search found in this cell.", "The ground state's Fermi level lies about 0.2 eV above a gap of about 0.4 eV, with 3 electrons between them for every 72 atoms, and less than 0.1 eV below a gap of about 0.5 eV, with 2 holes between them for every 72 atoms.", "The crystal comes out as a metal with its U, which suits insulators: a U favours moments, and an order of charges or orbitals that would open a gap can be missed.", "Another order lies too close to the ground state for the kind of order to be decided.", "r²SCAN+U can leave a compound of trivalent Mn without a gap, and in another magnetic order, where the real one is an insulating antiferromagnet.", "The search for its ground state included starts in which octahedra of Mn had been given a Jahn–Teller distortion, and the lowest state came from those. Other distortions weren't searched for, so the crystal may be unstable against one.", "Its competing phases had fewer starts in their searches, so one with Mn may have a lower state too, which would raise the energy above the hull."]}, "run_times": {"this_property": ["Our DFT code, r²SCAN+U single point with density of states (72 atoms, 75 k-points, 450-point k-mesh for the density of states, spin-polarised): 48 min on 32 vCPUs (Intel Xeon)."]}}